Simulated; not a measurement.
{"material": "monolayer α-In₂Se₃ (tetrahedral In down) on Td-MoTe₂", "family": "contacts to monolayer semiconductors", "design": {"channel": "tetra-down-In2Se3", "contact": "Td-MoTe2", "face": null}, "system": "monolayer α-In₂Se₃ (tetrahedral In down) on Td-MoTe₂", "channel": "α-In₂Se₃ (tetrahedral In down)", "contact": "Td-MoTe₂", "contact_structure": "Td, of 1T′ sheets", "contact_face": "(001)", "method": "One unstrained sheet on a slab of the contact, relaxed in r²SCAN+rVV10 by our DFT code, with 0.1 eV of Gaussian smearing, from a structure that the learned potential PET-MAD had chosen and relaxed. The free sheet's HSE06 band edges, with spin–orbit shifts from r²SCAN in VASP, are placed by the electrostatic potential at the sheet's innermost atoms. The values are the cells' weighted mean.", "check_against_measurements": {"summary": "Against published spectra of 18 monolayers on clean conductors (such as those of Bruix et al.), hole barriers were 0.20 eV off (root mean square, and 0.64 at worst), and the change from one channel to another 0.13 eV off, while three monolayer transistors' electron barriers (Xing et al. and Liu et al.) were 0.16 to 0.63 eV under the calculated ones. The change from one contact to another is much less sure: in those spectra it was 0.23 eV off, no better than predicting no change (0.20), and in devices, mostly of thicker flakes that were calculated as one sheet, it was 0.34 eV off against 0.42, a gain that rests on one laboratory's series, with only 5 of 14 large calculated changes measured at half their size or more. One more measured contact gave no result, as its relaxation didn't settle. A later comparison, with one spectrum each of MoSSe, WSSe, PtTe₂, phosphorene, arsenene and PbI₂ (such as that of Sakano et al.), was worse: their hole barriers were 0.38 eV off (0.73 for phosphorene), and a change of channel 0.41 eV, against 0.73 for predicting none. Beyond those, only the dichalcogenides of Mo and W, PtSe₂, InSe and GaSe were compared. The other properties, the metallic compounds and most of the other contacts weren't.", "properties": {"electron barrier": {"bar": "missed, with an error of 0.23 eV in a change of contact in spectra, against 0.20 for predicting no change, though it met the bar in devices and, over all the spectra, for a change of channel", "least_change_taken_as_resolved": "0.45 eV"}, "hole barrier": {"bar": "missed, with an error of 0.23 eV in a change of contact in spectra, against 0.20 for predicting no change, though it met the bar in devices and, over all the spectra, for a change of channel", "least_change_taken_as_resolved": "0.45 eV"}}, "failed": {"a barrier's change between two contacts, against spectra": "an error in a change of 0.23 eV, against a bar of 0.40 and 0.20 for predicting no change, though it beat that against devices"}}, "limits": "This is an ideal, clean and static contact to an undoped sheet, unlike a metal that is evaporated straight onto one. The free sheet's edges are moved rigidly, which leaves out the contact's screening of the gap and the mixing of their states. Barriers read from transistors can be far lower. Only pure Fe, Co and Ni have spin, and no charge density wave is looked for, though a contact's free top layer can relax into one. The sheet can shift one thin slab's work function by up to about 0.3 eV.", "notes": ["its edges are moved with the potential at its middle, so once carriers enter a band that lies on one side, the barriers can be off by about 0.3 eV"], "definitions": "The electron barrier is the sheet's conduction edge less the Fermi level, and the hole barrier the Fermi level less its valence edge. The spacing is between the two facing planes of atoms. The work of separation parts the two without letting either relax.", "free_sheet": {"structure": "α", "lattice_A": [4.028, 4.028], "ionisation_energy_eV": 5.498, "electron_affinity_eV": 3.96}, "values": {"electron_barrier_eV": 0.76, "hole_barrier_eV": 0.778, "work_function_of_slab_underside_eV": 4.711, "vacuum_level_change_on_adding_sheet_eV": 1.378, "rigid_work_of_separation_J_per_m2": 0.247, "spacing_between_outer_planes_A": 3.35}, "cells": [{"contact_thickness": "2 layers", "contact_strains": [0.0421, -0.0404], "area_A2": 154.55, "weight": 1, "values": {"electron_barrier_eV": 0.76, "hole_barrier_eV": 0.778, "work_function_of_slab_underside_eV": 4.711, "vacuum_level_change_on_adding_sheet_eV": 1.378, "rigid_work_of_separation_J_per_m2": 0.247, "spacing_between_outer_planes_A": 3.35}, "largest_force_eV_per_A": 0.025, "structure_from_learned_potential": {"cell_A": [[0.0, 6.976, 0.0], [-22.153, -3.488, 0.0], [0.0, 0.0, 35.391]], "symbols": ["Se", "In", "Se", "In", "Se", "Se", "In", "Se", "In", "Se", "Se", "In", "Se", "In", "Se", "Se", "In", "Se", "In", "Se", "Se", "In", "Se", "In", "Se", "Se", "In", "Se", "In", "Se", "Se", "In", "Se", "In", "Se", "Se", "In", "Se", "In", "Se", "Se", "In", "Se", "In", "Se", "Se", "In", "Se", "In", "Se", "Se", "In", "Se", "In", "Se", "Te", "Te", "Te", "Te", "Te", "Te", "Te", "Te", "Te", "Te", "Te", "Te", "Te", "Te", "Mo", "Mo", "Mo", "Mo", "Mo", "Mo", "Mo", "Mo", "Mo", "Mo", "Mo", "Mo", "Mo", "Mo", "Te", "Te", "Te", "Te", "Te", "Te", "Te", "Te", "Te", "Te", "Te", "Te", "Te", "Te", "Te", "Te", "Te", "Te", "Te", "Te", "Te", "Te", "Te", "Te", "Te", "Te", "Te", "Te", "Mo", "Mo", "Mo", "Mo", "Mo", "Mo", "Mo", "Mo", "Mo", "Mo", "Mo", "Mo", "Mo", "Mo", "Te", "Te", "Te", "Te", "Te", "Te", "Te", "Te", "Te", "Te", "Te", "Te", "Te", "Te"], "positions_A": [[-42.055, -0.186, 21.655], [-42.067, 2.151, 22.874], [-42.023, 2.158, 25.382], [-40.0, 0.99, 27.083], [-42.016, -0.172, 28.384], [-38.039, -0.165, 21.62], [-38.044, 2.144, 22.886], [-38.0, 2.157, 25.392], [-35.976, 0.989, 27.073], [-37.985, -0.172, 28.387], [-40.046, 3.32, 21.642], [-40.036, 5.642, 22.885], [-40.006, 5.647, 25.391], [-37.989, 4.482, 27.079], [-40.003, 3.317, 28.384], [-34.0, -0.181, 21.62], [-33.994, 2.142, 22.87], [-33.963, 2.155, 25.378], [-31.949, 0.994, 27.075], [-33.962, -0.171, 28.379], [-36.019, 3.306, 21.665], [-36.025, 5.648, 22.866], [-35.986, 5.652, 25.374], [-33.957, 4.482, 27.069], [-35.971, 3.318, 28.372], [-29.975, -0.182, 21.675], [-29.976, 2.157, 22.874], [-29.939, 2.163, 25.381], [-27.915, 0.993, 27.079], [-29.933, -0.171, 28.375], [-31.989, 3.313, 21.621], [-32.006, 5.627, 22.881], [-31.957, 5.645, 25.388], [-29.932, 4.475, 27.08], [-31.949, 3.316, 28.383], [-25.942, -0.183, 21.639], [-25.964, 2.142, 22.881], [-25.915, 2.156, 25.389], [-23.889, 0.988, 27.087], [-25.907, -0.172, 28.389], [-27.958, 3.3, 21.615], [-27.952, 5.619, 22.878], [-27.922, 5.64, 25.386], [-25.911, 4.479, 27.083], [-27.921, 3.315, 28.39], [-21.921, -0.179, 21.623], [-21.921, 2.137, 22.884], [-21.885, 2.153, 25.391], [-19.867, 0.989, 27.081], [-21.875, -0.175, 28.391], [-23.937, 3.318, 21.669], [-23.928, 5.647, 22.888], [-23.897, 5.65, 25.394], [-21.874, 4.48, 27.079], [-23.891, 3.318, 28.382], [-2.969, 5.368, 18.352], [0.201, -0.117, 18.347], [-6.122, 3.879, 18.34], [-9.304, 2.377, 18.343], [-12.447, 0.884, 18.342], [-15.627, -0.626, 18.341], [-18.782, -2.111, 18.349], [0.182, 3.376, 17.755], [-18.809, 1.383, 17.807], [-2.982, 1.886, 17.803], [-6.155, 0.399, 17.77], [-9.306, -1.108, 17.774], [-12.481, 4.383, 17.794], [-15.636, 2.866, 17.756], [-1.109, 5.498, 16.392], [-20.082, 3.51, 16.4], [-4.252, 4.013, 16.391], [-7.438, 2.517, 16.39], [-10.588, 1.017, 16.381], [-13.756, -0.474, 16.394], [-16.928, -1.986, 16.383], [-3.881, -0.241, 16.202], [-0.738, 1.236, 16.203], [-7.043, 5.238, 16.193], [-10.231, 3.737, 16.198], [-13.355, 2.252, 16.194], [-16.572, 0.729, 16.199], [-19.689, -0.741, 16.199], [-1.999, 3.361, 14.818], [-20.986, 1.373, 14.832], [-5.165, 1.876, 14.828], [-8.324, 0.378, 14.815], [-11.5, -1.119, 14.816], [-14.653, 4.363, 14.824], [-17.833, 2.854, 14.817], [-2.022, -0.114, 14.242], [-21.011, -2.103, 14.258], [-5.177, 5.375, 14.243], [-8.354, 3.883, 14.247], [-11.508, 2.379, 14.229], [-14.685, 0.892, 14.258], [-17.842, -0.624, 14.231], [-0.665, 4.64, 11.115], [-19.653, 2.646, 11.115], [-3.829, 3.145, 11.115], [-6.994, 1.65, 11.115], [-10.159, 0.155, 11.115], [-13.324, -1.34, 11.115], [-16.488, 4.141, 11.115], [-3.814, -0.37, 10.532], [-0.649, 1.125, 10.532], [-6.979, 5.111, 10.532], [-10.144, 3.616, 10.532], [-13.308, 2.121, 10.532], [-16.473, 0.626, 10.532], [-19.638, -0.869, 10.532], [-2.571, 4.453, 9.155], [-21.559, 2.46, 9.155], [-5.736, 2.958, 9.155], [-8.9, 1.463, 9.155], [-12.065, -0.032, 9.155], [-15.23, -1.527, 9.155], [-18.394, 3.955, 9.155], [-22.003, -0.26, 8.959], [-18.838, 1.235, 8.959], [-3.015, 1.733, 8.959], [-6.179, 0.238, 8.959], [-9.344, -1.257, 8.959], [-12.509, 4.225, 8.959], [-15.674, 2.73, 8.959], [-1.772, 6.558, 7.562], [-20.761, -2.412, 7.562], [-4.937, 5.063, 7.562], [-8.102, 3.568, 7.562], [-11.266, 2.073, 7.562], [-14.431, 0.578, 7.562], [-17.596, -0.917, 7.562], [-1.752, 3.034, 7.0], [-20.74, 1.04, 7.0], [-4.916, 1.539, 7.0], [-8.081, 0.044, 7.0], [-11.246, -1.451, 7.0], [-14.41, 4.03, 7.0], [-17.575, 2.535, 7.0]]}, "structure_after_dft": {"cell_A": [[0.0, 6.976, 0.0], [-22.153, -3.488, 0.0], [0.0, 0.0, 35.391]], "symbols": ["Se", "In", "Se", "In", "Se", "Se", "In", "Se", "In", "Se", "Se", "In", "Se", "In", "Se", "Se", "In", "Se", "In", "Se", "Se", "In", "Se", "In", "Se", "Se", "In", "Se", "In", "Se", "Se", "In", "Se", "In", "Se", "Se", "In", "Se", "In", "Se", "Se", "In", "Se", "In", "Se", "Se", "In", "Se", "In", "Se", "Se", "In", "Se", "In", "Se", "Te", "Te", "Te", "Te", "Te", "Te", "Te", "Te", "Te", "Te", "Te", "Te", "Te", "Te", "Mo", "Mo", "Mo", "Mo", "Mo", "Mo", "Mo", "Mo", "Mo", "Mo", "Mo", "Mo", "Mo", "Mo", "Te", "Te", "Te", "Te", "Te", "Te", "Te", "Te", "Te", "Te", "Te", "Te", "Te", "Te", "Te", "Te", "Te", "Te", "Te", "Te", "Te", "Te", "Te", "Te", "Te", "Te", "Te", "Te", "Mo", "Mo", "Mo", "Mo", "Mo", "Mo", "Mo", "Mo", "Mo", "Mo", "Mo", "Mo", "Mo", "Mo", "Te", "Te", "Te", "Te", "Te", "Te", "Te", "Te", "Te", "Te", "Te", "Te", "Te", "Te"], "positions_A": [[-42.058, -0.196, 21.634], [-42.06, 2.142, 22.86], [-42.047, 2.146, 25.37], [-40.029, 0.986, 27.061], [-42.044, -0.178, 28.368], [-38.032, -0.178, 21.608], [-38.042, 2.132, 22.877], [-38.024, 2.145, 25.383], [-36.003, 0.981, 27.055], [-38.015, -0.179, 28.372], [-40.043, 3.307, 21.62], [-40.032, 5.629, 22.867], [-40.032, 5.634, 25.375], [-38.019, 4.475, 27.057], [-40.033, 3.312, 28.372], [-33.997, -0.186, 21.603], [-33.986, 2.133, 22.862], [-33.987, 2.143, 25.371], [-31.978, 0.987, 27.058], [-33.991, -0.178, 28.371], [-36.019, 3.293, 21.655], [-36.014, 5.64, 22.857], [-36.006, 5.638, 25.367], [-33.986, 4.476, 27.054], [-36.001, 3.311, 28.361], [-29.979, -0.188, 21.66], [-29.971, 2.156, 22.861], [-29.965, 2.151, 25.37], [-27.944, 0.987, 27.052], [-29.96, -0.176, 28.362], [-31.988, 3.308, 21.604], [-32.005, 5.62, 22.873], [-31.981, 5.632, 25.38], [-29.961, 4.469, 27.059], [-31.976, 3.31, 28.372], [-25.944, -0.189, 21.613], [-25.957, 2.134, 22.867], [-25.936, 2.143, 25.376], [-23.919, 0.982, 27.065], [-25.936, -0.178, 28.372], [-27.955, 3.3, 21.604], [-27.948, 5.619, 22.866], [-27.947, 5.63, 25.374], [-25.936, 4.474, 27.059], [-27.948, 3.308, 28.371], [-21.918, -0.184, 21.61], [-21.918, 2.132, 22.874], [-21.91, 2.143, 25.381], [-19.893, 0.983, 27.057], [-21.904, -0.181, 28.373], [-23.936, 3.306, 21.646], [-23.927, 5.639, 22.869], [-23.923, 5.638, 25.377], [-21.905, 4.474, 27.056], [-23.92, 3.312, 28.369], [-3.035, 5.366, 18.272], [0.138, -0.109, 18.275], [-6.187, 3.878, 18.273], [-9.368, 2.375, 18.276], [-12.519, 0.89, 18.274], [-15.692, -0.613, 18.274], [-18.854, -2.104, 18.272], [0.08, 3.404, 17.683], [-18.912, 1.411, 17.702], [-3.086, 1.906, 17.702], [-6.254, 0.417, 17.69], [-9.413, -1.088, 17.692], [-12.584, 4.404, 17.7], [-15.744, 2.902, 17.686], [-1.181, 5.54, 16.327], [-20.169, 3.545, 16.325], [-4.343, 4.041, 16.321], [-7.514, 2.55, 16.332], [-10.676, 1.049, 16.322], [-13.838, -0.438, 16.329], [-17.006, -1.939, 16.324], [-3.929, -0.218, 16.128], [-0.764, 1.276, 16.127], [-7.085, 5.267, 16.127], [-10.263, 3.766, 16.13], [-13.417, 2.277, 16.128], [-16.588, 0.777, 16.127], [-19.746, -0.713, 16.126], [-2.024, 3.41, 14.773], [-21.012, 1.419, 14.773], [-5.192, 1.915, 14.775], [-8.352, 0.422, 14.776], [-11.521, -1.078, 14.773], [-14.682, 4.409, 14.776], [-17.849, 2.91, 14.774], [-2.082, -0.05, 14.178], [-21.068, -2.041, 14.177], [-5.243, 5.432, 14.174], [-8.411, 3.938, 14.182], [-11.574, 2.44, 14.175], [-14.738, 0.948, 14.178], [-17.903, -0.549, 14.175], [-0.665, 4.64, 11.196], [-19.653, 2.646, 11.196], [-3.829, 3.145, 11.196], [-6.994, 1.65, 11.196], [-10.159, 0.155, 11.196], [-13.324, -1.34, 11.196], [-16.488, 4.141, 11.196], [-3.814, -0.37, 10.594], [-0.649, 1.125, 10.594], [-6.979, 5.111, 10.594], [-10.144, 3.616, 10.594], [-13.308, 2.121, 10.594], [-16.473, 0.626, 10.594], [-19.638, -0.869, 10.594], [-2.571, 4.453, 9.245], [-21.559, 2.46, 9.245], [-5.736, 2.958, 9.245], [-8.9, 1.463, 9.245], [-12.065, -0.032, 9.245], [-15.23, -1.527, 9.245], [-18.394, 3.955, 9.245], [-22.003, -0.26, 9.036], [-18.838, 1.235, 9.036], [-3.015, 1.733, 9.036], [-6.179, 0.238, 9.036], [-9.344, -1.257, 9.036], [-12.509, 4.225, 9.036], [-15.674, 2.73, 9.036], [-1.772, 6.558, 7.67], [-20.761, -2.412, 7.67], [-4.937, 5.063, 7.67], [-8.102, 3.568, 7.67], [-11.266, 2.073, 7.67], [-14.431, 0.578, 7.67], [-17.596, -0.917, 7.67], [-1.752, 3.034, 7.088], [-20.74, 1.04, 7.088], [-4.916, 1.539, 7.088], [-8.081, 0.044, 7.088], [-11.246, -1.451, 7.088], [-14.41, 4.03, 7.088], [-17.575, 2.535, 7.088]]}}], "notes_on_the_results": {"notes": ["the sheet is polar, so its ionisation energy and affinity are those of the side that faces the contact; on the free sheet's far side the vacuum level differs from that side's by +1.36 eV, in r²SCAN"]}, "run_times": ["starting structure from the learned potential PET-MAD (139 atoms): 65 s on 16 vCPUs (AMD EPYC).", "r²SCAN+rVV10 relaxation in our DFT code (139 atoms): 5,841 s on 60 vCPUs (Intel Xeon).", "r²SCAN+rVV10 single point in our DFT code (139 atoms): 439 s on 60 vCPUs (Intel Xeon).", "r²SCAN+rVV10 single points on the whole and its two parts in our DFT code (139 atoms): 1,014 s on 60 vCPUs (Intel Xeon)."]}